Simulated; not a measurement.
{"formula": "Pd12In3Sb", "space_group": "P4/mmm", "property": "electric field gradients and quadrupole couplings", "method": {"name": "r²SCAN", "program": "our DFT code", "known_error": "In our tests on 74 crystals, 83 quadrupole couplings of various elements lay typically 10% from the measured ones, and within 25% four times in five, though small ones can be far off."}, "notes": ["The gradients are for atoms at rest. Vzz is the tensor's principal value of largest size. A coupling is the size of eQVzz/h, for the isotope's tabulated quadrupole moment Q (Stone, IAEA, INDC(NDS)-0833, 2021). A site's number counts its element's sites in the structure's order.", "Spin–orbit coupling is left out, which can move the gradients at and beside In and Sb. In our tests it moved some heavy elements' by next to nothing, and Bi's in Bi₂Se₃ by over half."], "caution": "Some of these results are doubtful; see the notes after them.", "structure": {"cell": {"a": 3.992, "c": 16.099}, "sites": [["Pd", "1a", 0, 0, 0], ["Pd", "1b", 0, 0, 0.5], ["Pd", "2g", 0, 0, 0.2516], ["Pd", "4i", 0, 0.5, 0.1249], ["Pd", "4i", 0, 0.5, 0.3759], ["In", "1c", 0.5, 0.5, 0], ["In", "2h", 0.5, 0.5, 0.248], ["Sb", "1d", 0.5, 0.5, 0.5]], "relaxed_in": "r²SCAN", "starting_structure": "a calculated one from the Alexandria database"}, "values": {"sites": {"Pd1": {"Vzz_1e21_V_per_m2": -5.38, "asymmetry": 0.0, "isotope": "105Pd", "quadrupole_coupling_size_MHz": 85.9, "highest_NQR_line_MHz": 25.8}, "Pd2": {"Vzz_1e21_V_per_m2": -8.96, "asymmetry": 0.0, "isotope": "105Pd", "quadrupole_coupling_size_MHz": 143, "highest_NQR_line_MHz": 42.9}, "Pd3": {"Vzz_1e21_V_per_m2": -5.56, "asymmetry": 0.0, "isotope": "105Pd", "quadrupole_coupling_size_MHz": 88.8, "highest_NQR_line_MHz": 26.6}, "Pd4": {"Vzz_1e21_V_per_m2": -4.26, "asymmetry": 0.25, "isotope": "105Pd", "quadrupole_coupling_size_MHz": 68.0, "highest_NQR_line_MHz": 20.1}, "Pd5": {"Vzz_1e21_V_per_m2": -7.62, "asymmetry": 0.04, "isotope": "105Pd", "quadrupole_coupling_size_MHz": 122, "highest_NQR_line_MHz": 36.5}, "In1": {"Vzz_1e21_V_per_m2": -0.08, "asymmetry": 0.0, "isotope": "115In", "quadrupole_coupling_size_MHz": 1.56, "highest_NQR_line_MHz": 0.26}, "In2": {"Vzz_1e21_V_per_m2": 0.53, "asymmetry": 0.0, "isotope": "115In", "quadrupole_coupling_size_MHz": 9.91, "highest_NQR_line_MHz": 1.65}, "Sb": {"Vzz_1e21_V_per_m2": 0.39, "asymmetry": 0.0, "Vzz_axis": "along c", "isotope": "121Sb", "quadrupole_coupling_size_MHz": 5.16, "highest_NQR_line_MHz": 1.55}}}, "ground_state": {"method": "r²SCAN", "program": "our DFT code", "energy_above_hull_meV_per_atom": 21, "magnetic_order": "none"}, "notes_on_the_results": {"notes": ["By Löwdin's projections, Sb's p orbital along the axis of Vzz holds 1.00 electrons, and the two across it 1.02 each on average. These counts move charge from anions to cations, so they compare only between sites with like neighbours, and to about 0.03 electron. In our tests an imbalance of under 0.2 electron followed the gradient poorly.", "The gradient at Pd1, Pd2, Pd3, Pd4 and Pd5 is what is left of large parts that cancel. In our repeats of gradients over 0.3 × 10²¹ V/m² that passed our other checks, our DFT code's and VASP's sizes differed by over a quarter at 3 of 36 sites of Pd and 12 of 55 of Pt.", "At Pd1, Pd2, Pd3, Pd4, Pd5, In1 and In2, a coarser mesh of k-points may change the gradient by up to a quarter, or by 0.04 × 10²¹ V/m² where it is small."]}, "run_times": {"this_property": ["Our DFT code, r²SCAN single point with electric field gradients (16 atoms, 726 k-points): 14 s on 16 vCPUs (AMD EPYC).", "Our DFT code, r²SCAN single point with electric field gradients (16 atoms, 324 k-points): 26 s on 4 vCPUs (AMD EPYC).", "Our DFT code, r²SCAN single point (16 atoms, 864 k-points): 58 s on 16 vCPUs (Intel Xeon).", "Together these used 21 vCPU-minutes."]}}